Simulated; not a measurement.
{"formula": "Li3N", "space_group": "P6/mmm", "property": "how the gap and the moments change with volume and pressure", "method": {"name": "a calculation under pressure, starting from the crystal as relaxed in PBEsol", "program": "our DFT code", "run_in": "PBEsol", "as_run": ["Our DFT code calculated the response to pressure, in PBEsol."], "in_general": "The crystal is held at 2% less and more volume, or 1% if its gap is narrow, with its shape and atoms relaxed, in the ground state's own method and magnetic order. The gap is that method's own, and not a hybrid's. No slope counts where the two sides differ widely, as when another band edge or spin state takes over. Our DFT code or VASP gives each cell's forces, stress, moments and levels. Our DFT code relaxes the atoms, and our own scripts do so for VASP, whose stress they correct for its cutoff. They also choose the cells and take differences."}, "notes": ["These calculations were built for searches that have targets. A number that is said to meet or count for no target, or not to be judged, is one that we don't rely on."], "structure": {"cell": {"a": 3.607, "c": 3.844}, "sites": [["Li", "1a", 0, 0, 0], ["Li", "2d", "1/3", "2/3", 0.5], ["N", "1b", 0, 0, 0.5]], "relaxed_in": "PBEsol", "starting_structure": "a measured one from the Crystallography Open Database"}, "values": {"gap's_slope_with_the_logarithm_of_the_volume_in_eV": null, "gap's_slope_with_pressure_in_meV_per_GPa": null, "least_direct_gap's_slope_with_the_logarithm_of_the_volume_in_eV": -2.93, "growth_of_the_moments_for_1%_more_volume_in_%": null, "bulk_modulus_under_hydrostatic_pressure_in_GPa": 55}, "notes_on_the_results": {"notes": ["Our DFT code calculated the response to pressure, in PBEsol.", "Under pressure: with 2% less and more volume (steps of 0.02 in ln V), and the shape and atoms relaxed, the pressure changes by +1.13 and −1.05 GPa, which is a bulk modulus of 54.7 GPa. Each 1% of volume changes a by 0.33% and c by 0.34%.", "The PBEsol gap changes by +19 meV when squeezed and by −53 meV when stretched. Those make no single slope, as the bottom of the conduction bands moves to another k-point when squeezed. The squeezed side alone gives a dE/d ln V of −0.97 eV and the stretched side −2.66, and neither counts for a target.", "The least direct gap changes by +59 meV when squeezed and by −58 meV when stretched, so its dE/d ln V is −2.93 eV and its dE/dP is 53.6 meV per GPa."]}, "run_times": {"this_calculation": ["Our DFT code, PBEsol relaxation in a fixed cell, 5 runs (4 atoms, 10×10×10 k-mesh, 1 step): 1 to 3 s each on 4 vCPUs (AMD EPYC), summing to 8 s.", "Our DFT code, PBEsol single point with band energies, 3 runs (4 atoms, 294 k-points, bands at 58 k-points): 1 s each on 4 vCPUs (AMD EPYC), summing to 3 s.", "Together these used 44 vCPU-seconds."]}}